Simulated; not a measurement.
{"formula": "Ti3AlC2", "space_group": "P6_3/mmc", "property": "a first look at the mean thermal expansion and, from orthorhombic up, each axis's", "method": {"name": "quasi-harmonic phonons in a learned potential, starting from the crystal as relaxed in r²SCAN", "program": "the learned potential PET-OMAD", "settings": {"potential": "PET-OMAD"}, "run_in": "PET-OMAD", "by_quantity": ["bulk modulus: PET-OMAD, Reuss's bound at 300 K, on a structure that the potential relaxed and DFT didn't", "Grüneisen parameter: PET-OMAD, quasi-harmonic to first order, on a structure that the potential relaxed and DFT didn't, at 300 K", "heat capacity: PET-OMAD, quasi-harmonic to first order, at constant pressure, on a structure that the potential relaxed and DFT didn't, at 300 K", "linear thermal expansion: PET-OMAD, quasi-harmonic to first order, on a structure that the potential relaxed and DFT didn't, at 300 K; a mean over directions", "mean linear thermal expansion: PET-OMAD, quasi-harmonic to first order, on a structure that the potential relaxed and DFT didn't; a mean over directions"], "in_general": "The potential, not DFT, relaxes the crystal, whose phonons are calculated with it pulled and pushed. Grüneisen's relation gives the expansion, at the volume of 0 K. A potential's phonons can change erratically with strain. Which axis expands most is often wrong. The potential gives the forces and stresses. Our own scripts relax the crystal and take its compliance and force constants by finite differences, phonopy interpolates those, and the scripts sum over the modes.", "caveats": ["The phonons are on a dense mesh, with the crystal pulled and pushed a little. The axes are those of its cell in P6_3/mmc, with a = 3.05 and c = 18.50 Å. The values along them are very unsure: the length of our pulls alone can part two equivalent directions by 10 × 10⁻⁶/K, as it did when hcp Zr was treated as orthorhombic.", "In our test PET-OMAD ranked the axes rightly for only 11 of 22 crystals. It leaves out electrons, spins, defects, melting and other changes of phase, and any anharmonicity beyond the modes' shift with strain.", "This first-order formula was chosen here over the full quasi-harmonic one because it matched measured expansions better, and this crystal may have been among those compared."]}, "notes": ["Thermal expansion, quasi-harmonic to first order, in the learned potential PET-OMAD, which learned PBEsol. The potential itself relaxed the crystal, to 12.43 Å³ per atom, and every value here is for that structure, which DFT didn't relax. The phonons are on a dense mesh, with the crystal pulled and pushed a little. The axes are those of its cell in P6_3/mmc, with a = 3.05 and c = 18.50 Å. The values along them are very unsure: the length of our pulls alone can part two equivalent directions by 10 × 10⁻⁶/K, as it did when hcp Zr was treated as orthorhombic. In our test PET-OMAD ranked the axes rightly for only 11 of 22 crystals. It leaves out electrons, spins, defects, melting and other changes of phase, and any anharmonicity beyond the modes' shift with strain."], "values": {"mean_linear_thermal_expansion_at_300_K_by_a_learned_potential_in_10⁻⁶/K": 5.5, "mean_linear_thermal_expansion_from_300_to_1000_K_by_a_learned_potential_in_10⁻⁶/K": 6.7, "mean_Grüneisen_parameter_at_300_K_by_a_learned_potential": 0.97, "thermal_pressure_coefficient_at_300_K_by_a_learned_potential_in_MPa/K": 2.43, "Reuss_bulk_modulus_at_300_K_by_a_learned_potential_in_GPa": "144.7 (and 148.8 at 0 K without vibrations)", "heat_capacity_at_constant_pressure_at_300_K_by_a_learned_potential_in_J/(K·mol_of_atoms)": 18.9, "thermal_expansion_along_a_at_300_K_by_a_learned_potential_in_10⁻⁶/K": 8.1, "thermal_expansion_along_b_at_300_K_by_a_learned_potential_in_10⁻⁶/K": 8.1, "thermal_expansion_along_c_at_300_K_by_a_learned_potential_in_10⁻⁶/K": 0.5}, "structure": {"cell": {"a": 3.069, "c": 18.631}, "sites": [["Ti", "2a", 0, 0, 0], ["Ti", "4f", "1/3", "2/3", 0.1271], ["Al", "2b", 0, 0, 0.25], ["C", "4f", "1/3", "2/3", 0.5694]], "relaxed_in": "r²SCAN", "starting_structure": "a calculated one from the Materials Project"}, "notes_on_the_results": {"notes": ["At 300 K the mean linear coefficient is 5.5 × 10⁻⁶/K: 8.1 across c and 0.5 along c. The mean coefficient is 1.6 at 100 K, 4.2 at 200 K, 6.2 at 400 K, 6.6 at 500 K, 6.9 at 700 K, 7.2 at 1000 K and 7.2 at 1300 K, and averages 6.7 from 300 to 1000 K. The modes and the stiffness are kept as at 0 K, so a real crystal's coefficient usually rises further when hot.", "At 300 K the coefficient is the mean Grüneisen parameter, 0.97, times the heat capacity, 2.49 J/(K cm³), over three times the bulk modulus, 145.9 GPa by Reuss's bound, all at the volume that zero-point motion gives at 0 K. The first two multiply to the thermal pressure coefficient, by which the pressure rises at fixed volume: 2.43 MPa/K.", "The lowest third of the modes, at 197 cm⁻¹ on average and with 57% of their kinetic energy on Ti, have a Grüneisen parameter of 0.71, and add 1.7 × 10⁻⁶/K to the mean coefficient. For the middle third (312 cm⁻¹, 86% on Ti) those are 1.33 and 2.8, and for the highest (622 cm⁻¹, 93% on C) 0.87 and 1.1.", "If the cell were held, the thermal pressure would grow by 3.21 across c and 1.25 along c, in MPa/K. The compliances that turn that into strain, at the volume of 0 K, are S₁₁ + S₁₂ = 2.80, S₁₃ = −0.74 and S₃₃ = 4.22 per TPa.", "Zero-point motion changes the static crystal's volume by +0.61%, and warming to 300 K by a further +0.25%. That takes the bulk modulus from the static crystal's 148.8 GPa to 144.7. The heat capacity at 300 K is 18.8 J/(K·mol of atoms) at constant volume, and 18.9 at constant pressure."]}, "run_times": {"this_calculation": ["The learned potential PET-OMAD, relaxation (12 atoms): 14 s on 4 vCPUs (Intel Xeon).", "The learned potential PET-OMAD, relaxation, and quasi-harmonic phonons in supercells (12-atom unit cell): 2.9 min on 4 vCPUs (Intel Xeon).", "Together these used 12 vCPU-minutes."]}}